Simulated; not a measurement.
{"formula": "LaPd3Ge2", "space_group": "C2/m", "property": "electric field gradients and quadrupole couplings", "method": {"name": "r²SCAN", "program": "our DFT code", "known_error": "In our tests on 74 crystals, 83 quadrupole couplings of various elements lay typically 10% from the measured ones, and within 25% four times in five, though small ones can be far off."}, "notes": ["The gradients are for atoms at rest. Vzz is the tensor's principal value of largest size. A coupling is the size of eQVzz/h, for the isotope's tabulated quadrupole moment Q (Stone, IAEA, INDC(NDS)-0833, 2021). A site's number counts its element's sites in the structure's order."], "caution": "Some of these results are doubtful; see the notes after them.", "values": {"sites": {"La1": {"Vzz_1e21_V_per_m2": -10.9, "asymmetry": 0.13, "Vzz_axis": "at 46° to its shortest bond (to Pd)", "isotope": "139La", "quadrupole_coupling_size_MHz": 54.2, "highest_NQR_line_MHz": 11.6}, "La2": {"Vzz_1e21_V_per_m2": 4.34, "asymmetry": 0.15, "Vzz_axis": "at 78° to its shortest bond (to Ge)", "isotope": "139La", "quadrupole_coupling_size_MHz": 21.6, "highest_NQR_line_MHz": 4.62}, "Pd1": {"Vzz_1e21_V_per_m2": -0.6, "asymmetry": 0.82, "isotope": "105Pd", "quadrupole_coupling_size_MHz": 9.64, "highest_NQR_line_MHz": 2.62}, "Pd2": {"Vzz_1e21_V_per_m2": 2.98, "asymmetry": 0.68, "isotope": "105Pd", "quadrupole_coupling_size_MHz": 47.6, "highest_NQR_line_MHz": 13.3}, "Pd3": {"Vzz_1e21_V_per_m2": -2.25, "asymmetry": 0.33, "isotope": "105Pd", "quadrupole_coupling_size_MHz": 36.0, "highest_NQR_line_MHz": 10.6}, "Pd4": {"Vzz_1e21_V_per_m2": -3.99, "asymmetry": 0.81, "isotope": "105Pd", "quadrupole_coupling_size_MHz": 63.6, "highest_NQR_line_MHz": 17.4}, "Pd5": {"Vzz_1e21_V_per_m2": -3.7, "asymmetry": 0.16, "isotope": "105Pd", "quadrupole_coupling_size_MHz": 59.1, "highest_NQR_line_MHz": 17.6}, "Ge1": {"Vzz_1e21_V_per_m2": -2.25, "asymmetry": 0.13, "isotope": "73Ge", "quadrupole_coupling_size_MHz": 10.7, "highest_NQR_line_MHz": 1.77}, "Ge2": {"Vzz_1e21_V_per_m2": -1.55, "asymmetry": 0.17, "isotope": "73Ge", "quadrupole_coupling_size_MHz": 7.34, "highest_NQR_line_MHz": 1.22}, "Ge3": {"Vzz_1e21_V_per_m2": -4.72, "asymmetry": 0.91, "isotope": "73Ge", "quadrupole_coupling_size_MHz": 22.4, "highest_NQR_line_MHz": 3.47}}}, "structure": {"cell": {"a": 16.79, "b": 4.132, "c": 10.138, "beta": 108.45}, "sites": [["La", "2a", 0, 0, 0], ["La", "4i", 0.1542, 0, 0.6963], ["Pd", "2d", 0, 0.5, 0.5], ["Pd", "4i", 0.0445, 0, 0.3345], ["Pd", "4i", 0.2189, 0, 0.3924], ["Pd", "4i", 0.3212, 0, 0.0359], ["Pd", "4i", 0.3731, 0, 0.7994], ["Ge", "4i", 0.2001, 0, 0.1307], ["Ge", "4i", 0.3628, 0, 0.5507], ["Ge", "4i", 0.4661, 0, 0.2247]], "relaxed_in": "r²SCAN", "starting_structure": "a calculated one from the Alexandria database"}, "ground_state": {"method": "r²SCAN", "program": "our DFT code", "energy_above_hull_meV_per_atom": 0, "magnetic_order": "none"}, "notes_on_the_results": {"notes": ["The gradient at Pd1, Pd2, Pd3, Pd4 and Pd5 is what is left of large parts that cancel. In our repeats of gradients over 0.3 × 10²¹ V/m² that passed our other checks, our DFT code's and VASP's sizes differed by over a quarter at 3 of 36 sites of Pd and 12 of 55 of Pt.", "At Pd1, Pd2, Pd3, Pd4, Pd5, Ge1, Ge2 and Ge3, a coarser mesh of k-points may change the gradient by up to a quarter, or by 0.04 × 10²¹ V/m² where it is small.", "Where the asymmetry is near 1, Vzz's sign and axis say little."]}, "run_times": {"this_property": ["Our DFT code, r²SCAN single point with electric field gradients, 2 runs (18 atoms): 24 s (288 k-points) and 57 s (648 k-points) on 16 vCPUs (AMD EPYC)."]}}